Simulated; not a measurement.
{"formula": "Sr2CaSe3", "space_group": "Immm", "property": "electric field gradients and quadrupole couplings", "method": {"name": "r²SCAN+rVV10", "program": "dft", "known_error": "In our tests on 74 crystals, 83 quadrupole couplings of various elements lay typically 10% from the measured ones, and within 25% four times in five, though small ones can be far off."}, "notes": ["The gradients are for atoms at rest. Vzz is the tensor's principal value of largest size. A coupling is the size of eQVzz/h, for the isotope's tabulated quadrupole moment Q (Stone, IAEA, INDC(NDS)-0833, 2021). A site's number counts its element's sites in the structure's order.", "The remaining notes are on the crystal's structure and ground state.", "The gap in r²SCAN+rVV10 is typically 20 to 30% too narrow, by our tests."], "caution": "Some of these results are doubtful; see the notes after them.", "values": {"sites": {"Sr": {"Vzz_1e21_V_per_m2": -0.54, "asymmetry": 0.95, "isotope": "87Sr", "quadrupole_coupling_size_MHz": 4.0, "highest_NQR_line_MHz": 0.615}, "Ca": {"Vzz_1e21_V_per_m2": 0.75, "asymmetry": 0.51, "Vzz_axis": "along b (towards a neighbouring Se)", "isotope": "43Ca", "quadrupole_coupling_size_MHz": 0.744, "highest_NQR_line_MHz": 0.155}, "Se1": {"Vzz_1e21_V_per_m2": 4.11, "asymmetry": 0.45}, "Se2": {"Vzz_1e21_V_per_m2": -1.89, "asymmetry": 0.58}}}, "structure": {"cell": {"a": 4.332, "b": 6.15, "c": 13.011}, "sites": [["Sr", "4i", 0, 0, 0.3326], ["Ca", "2a", 0, 0, 0], ["Se", "2d", 0.5, 0, 0.5], ["Se", "4j", 0.5, 0, 0.1593]], "relaxed_in": "r²SCAN+rVV10", "starting_structure": "a calculated one from the Alexandria database"}, "ground_state": {"method": "r²SCAN+rVV10", "program": "dft", "energy_above_hull_meV_per_atom": 14, "magnetic_order": "none"}, "notes_on_the_results": {"notes": ["Where the asymmetry is near 1, Vzz's sign and axis say little."]}, "run_times": {"this_property": ["r²SCAN+rVV10 single point with electric field gradients (6 atoms, 240 k-points): 13 s on 4 vCPUs (AMD EPYC)."]}}